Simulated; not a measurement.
{"formula": "NiScTeO6", "space_group": "P4_2nm", "property": "band gap", "method": {"name": "HSE06, without phonons or spin–orbit coupling, but for the values that name the coupling", "program": "dft", "known_error": "In our tests on 44 magnetic insulators of 3d metals, HSE06 missed the measured gap, mostly an edge of absorption, by 0.7 eV on average, and was usually too wide."}, "notes": ["Whether the gap is direct is judged in the zone of the magnetic cell, which is twice as large as the crystal's primitive cell and folds its bands.", "HSE06 can hold up moments and open a false gap in a compound that is really a metal, as many with one d electron or a mixed valence are.", "That is with the moments along c, and is only an estimate, since a magnet's band edges may be other states in the two methods.", "The remaining notes are on the crystal's structure and ground state.", "r²SCAN+U can choose the wrong magnetic order, or give one to a crystal that really has none."], "caution": "The crystal's structure or ground state is in some doubt; see the notes after the results.", "values": {"band_gap_eV": 1.86, "gap_type": "indirect, but nearly direct", "least_direct_gap_eV": 1.88, "band_gap_with_spin_orbit_eV": 1.86, "sizes_of_the_largest_moments_within_atomic_spheres_μB": {"Ni": 0.96}}, "structure": {"cell": {"a": 4.691, "c": 9.043}, "sites": [["Ni", "2a", 0, 0, 0], ["Sc", "2a", 0, 0, 0.3303], ["Te", "2a", 0, 0, 0.6648], ["O", "4c", 0.1815, 0.1815, 0.8337], ["O", "4c", 0.1949, 0.1949, 0.5119], ["O", "4c", 0.2046, 0.2046, 0.1621]], "relaxed_in": "r²SCAN+U (U = 2.4 eV on Ni)", "starting_structure": "a calculated one from the Alexandria database"}, "ground_state": {"method": "r²SCAN+U", "program": "dft", "energy_above_hull_meV_per_atom": 93, "band_gap_eV": 0.39, "band_gap_with_spin_orbit_eV": 0.39, "magnetic_order": "antiferromagnetic"}, "notes_on_the_results": {"notes": ["Spin–orbit coupling doesn't change the gap in r²SCAN+U on this structure, and so is taken not to change HSE06's.", "The coupling changes the ground state's gap, and its direct gaps on average, by so little that the bands are taken not to be inverted by it.", "The remaining notes are on the crystal's structure and ground state.", "In its magnetic order, a distortion strains the crystal by up to 0.9% and shifts atoms by up to 0.05 Å, which is averaged out in the structure that is given.", "The ground state's band edges weren't searched for again with spin–orbit coupling, so its gap with that may be too wide."]}, "run_times": {"this_property": ["HSE06 single point with band energies (36 atoms, 20 k-points, bands at 7 k-points, spin-polarised): 5.7 min on 16 vCPUs (AMD EPYC)."]}}